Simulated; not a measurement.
{"formula": "BaPt4Ge12", "space_group": "Im-3", "property": "vacancy", "of": {"defect": "Ba vacancy", "charge": 0}, "method": {"name": "r²SCAN supercell, relaxed in a fixed cell", "program": "dft", "known_error": "In 25 pure metals the vacancy's energy was 0.3 eV from the measured one on average and up to 1.1 eV off; no alloy or metallic compound was checked, and of magnetic compounds only two oxides, whose O vacancies were 0.3 and 0.9 eV too high."}, "notes": ["It is in a supercell of 68 atoms that repeats every 12.3 Å.", "In the compound the chemical potential of Ba is at most its element's, and wherever it is lower, the vacancy costs less by as much.", "The values leave out spin–orbit coupling."], "caution": "Some of these results are doubtful; see the notes after them.", "structure": {"cell": {"a": 8.717}, "sites": [["Ba", "2a", 0, 0, 0], ["Pt", "8c", 0.25, 0.25, 0.25], ["Ge", "24g", 0, 0.1518, 0.3566]], "relaxed_in": "r²SCAN", "starting_structure": "a calculated one from the Materials Project"}, "values": {"formation_energy_with_its_atom_put_in_its_element_eV": 4.22, "the_same_with_no_atom_moved_eV": 4.66, "element_as": "bcc Ba (space group Im-3m)", "change_of_net_moment_muB": 0.0}, "ground_state": {"method": "r²SCAN", "program": "dft", "energy_above_hull_meV_per_atom": 11, "magnetic_order": "none"}, "notes_on_the_results": {"notes": ["The energy with no atom moved is rough, since it adds the gain by relaxing as found on the relaxation's coarser k-points.", "Relaxing moves the nearest atoms: 12 Ge by 0.14 Å inwards; 8 Pt by 0.02 Å outwards.", "The final run's finer k-points raised the vacancy's energy by 0.12 eV, which is included. A learned potential (PET-OMat) gave DFT its first guess, and found no other low minimum by pushing the atoms around this vacancy."]}, "run_times": {"this_property": ["The learned potential PET-OMat, relaxations of a supercell with a vacancy (67 atoms, 1 defect position): 33 s on 16 vCPUs (AMD EPYC).", "r²SCAN relaxation in a fixed cell, 2 runs (16 k-points): 20 s (67 atoms, 5 steps) and 30 s (68 atoms, 4 steps) on 16 vCPUs (Intel Xeon).", "r²SCAN single point, 5 runs: from 13 s (17 atoms, 500 k-points) to 53 s (67 atoms, 5×5×5 k-mesh) on 16 vCPUs (Intel Xeon), summing to 2.5 min.", "r²SCAN single point (17 atoms, 4×4×4 k-mesh): 7 s on 4 vCPUs (AMD EPYC).", "Together these used 63 vCPU-minutes.", "Its runs, timed or not, include those on the perfect crystal, but not any shared ones behind its element's energy."]}}